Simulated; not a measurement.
{"material": "amorphous Al₀.₈Zr₀.₂O₁.₆ on Ge₇Sn", "family": "amorphous insulators on silicon, germanium and other cubic channels", "design": {"channel": "Ge7Sn", "host": "Al", "guest": "Zr", "share": 0.2, "nitrogen": 0}, "what": "one periodic stack of amorphous Al₀.₈Zr₀.₂O₁.₆ and Ge₇Sn(001), with two interfaces", "formula": "Al48Sn12Zr12Ge76O112", "method": "A stack is periodic, with two abrupt interfaces on Ge₇Sn(001), and has no native oxide, interlayer, hydrogen or fixed charge. The insulator has just enough extra anions to take the electrons of the faces' cut bonds. The channel is an unstrained, ordered cell of eight atoms, and not a random alloy. The insulator was melted and quenched between the faces by the learned potential PET-MAD, with every mass set to 25 u, under restraints that keep the channel whole, its back bonds free of anions, the anions apart and the film unpolarised. Then r²SCAN relaxed it for up to about eight steps at one k-point, with the channel's inner planes held, and lined up the two sides by the potentials at their atoms. The insulator's edges are medians over 6 cells of the glass alone, which PET-MAD quenched and r²SCAN relaxed. They are from PBE0 with 1/ε∞ of exact exchange, in one snapshot of PET-MAD's zero-point and 300 K vibrations. The channel's edges are HSE06's at r²SCAN's lattice, with the valence edge raised as spin–orbit coupling raises r²SCAN's. The code is our DFT code, but for the channel's lattice and spin–orbit shift and the glass's ε∞, which are VASP's.", "check_against_measurements": {"summary": "This method failed its check, against internal photoemission from one group on 12 channels and photoemission from seven groups on silicon. Between channels, a change in the insulator's conduction edge over the channel's valence edge was 0.68 eV off (root mean square), where 0.5 was allowed and predicting no change gives 0.70. A change of insulator was 0.69 eV off for electrons, against 0.64, and 0.87 for holes, against 0.92. Without silica, both were about twice as far off as predicting no change. Against internal photoemission, the conduction edges of insulators other than silica lay 0.5 eV too low on silicon, on average, and 0.5 eV too high on germanium. Barriers for holes were 0.7 eV too high on average, and Al₂O₃'s and HfO₂'s on silicon 0.9 to 2.3 eV too high. Nine of the alloy channels weren't compared, SiGe among them. The channel's gap, which the barrier for electrons subtracts, is unchecked, as are the density, the permittivity and the bonds.", "properties": {}}, "caveats": ["The potential feels no long-range field, and it sets where the ions near the interface end up, and so the interface's dipole. Melting eight pairs again in r²SCAN moved their mean barriers by up to 0.7 eV, and the standard errors leave that out.", "A stack has a gap if r²SCAN gives it over 0.3 eV at its one k-point. The others are averaged in, and the mean is unsound if they are the majority.", "By our own rule, a cell is partly crystallised if its cations' strongest Bragg peak is over half a perfect crystal's. Glassy ones have 0.15 to 0.4 of it, and some lie between.", "The hybrid's gaps of these glasses can miss those of real films by about 2 eV either way. Silica's is 9.9 eV against a measured 8.9 (Afanas'ev and Stesmans, 2000)."], "caution": "Some of these results are doubtful; see the notes after them.", "against_photoemission": "This very pair wasn't compared. In the check's Al₂O₃ on Ge₇Sn, the insulator's conduction edge over the channel's valence edge is within 0.1 eV of one group's measured value, and the barrier for holes is 0.97 eV above what follows from that group's gap of the insulator. This design may miss by another amount.", "this_stack": {"electron_barrier_ev": 3.305, "hole_barrier_ev": 3.6, "r2scan_gap_at_one_k_point_ev": 0.724}, "mean_of_all_stacks": {"electron_barrier_ev": 3.314, "hole_barrier_ev": 3.587, "percent_with_a_gap": 80.0}, "partly_crystallised": false, "strongest_bragg_peak_of_the_cations": 0.207, "mean_atom_of_the_channel_faces": {"bonds_to_insulator_anions": 2.062, "bonds_to_insulator_cations": 0.062, "bonds_along_the_face": 0.0, "share_with_under_four_bonds": 0.0}, "largest_force_left_ev_angstrom": 0.227, "quench_ps": 14.1, "structure_from_learned_potential": {"lattice_angstrom": [[11.592, 0.0, 0.0], [0.0, 11.592, 0.0], [0.0, 0.0, 32.335]], "sites_fractional": [["Ge", 0.0302, 0.9602, 0.4442], ["Ge", 0.2424, 0.3018, 0.4694], ["Ge", 0.9828, 0.4883, 0.4488], ["Ge", 0.2659, 0.7727, 0.4459], ["Ge", 0.4872, 0.98, 0.4514], ["Ge", 0.7995, 0.2718, 0.4552], ["Ge", 0.5591, 0.5168, 0.4476], ["Ge", 0.7228, 0.7668, 0.4459], ["Ge", 0.1189, 0.3699, 0.4077], ["Sn", 0.377, 0.1594, 0.4216], ["Ge", 0.1509, 0.877, 0.3936], ["Sn", 0.3794, 0.6072, 0.4086], ["Ge", 0.6561, 0.3703, 0.4056], ["Sn", 0.8875, 0.109, 0.4086], ["Ge", 0.6068, 0.8794, 0.3987], ["Sn", 0.8753, 0.6424, 0.4057], ["Ge", 0.0021, 0.248, 0.3599], ["Ge", 0.2689, 0.0209, 0.3596], ["Ge", 0.0104, 0.757, 0.3572], ["Ge", 0.2422, 0.49, 0.3608], ["Ge", 0.5092, 0.2567, 0.3638], ["Ge", 0.7452, 0.998, 0.3596], ["Ge", 0.4933, 0.7445, 0.3577], ["Ge", 0.7554, 0.5043, 0.3581], ["Ge", 0.125, 0.125, 0.3152], ["Ge", 0.375, 0.375, 0.3152], ["Ge", 0.125, 0.625, 0.3152], ["Ge", 0.375, 0.875, 0.3152], ["Ge", 0.625, 0.125, 0.3152], ["Ge", 0.875, 0.375, 0.3152], ["Ge", 0.625, 0.625, 0.3152], ["Ge", 0.875, 0.875, 0.3152], ["Ge", 0.0041, 0.9959, 0.2718], ["Ge", 0.2459, 0.2541, 0.2718], ["Ge", 0.0041, 0.4959, 0.2718], ["Ge", 0.2459, 0.7541, 0.2718], ["Ge", 0.5041, 0.9959, 0.2718], ["Ge", 0.7459, 0.2541, 0.2718], ["Ge", 0.5041, 0.4959, 0.2718], ["Ge", 0.7459, 0.7541, 0.2718], ["Ge", 0.125, 0.375, 0.2255], ["Sn", 0.375, 0.125, 0.2255], ["Ge", 0.125, 0.875, 0.2255], ["Sn", 0.375, 0.625, 0.2255], ["Ge", 0.625, 0.375, 0.2255], ["Sn", 0.875, 0.125, 0.2255], ["Ge", 0.625, 0.875, 0.2255], ["Sn", 0.875, 0.625, 0.2255], ["Ge", 0.0041, 0.2541, 0.1792], ["Ge", 0.2459, 0.9959, 0.1792], ["Ge", 0.0041, 0.7541, 0.1792], ["Ge", 0.2459, 0.4959, 0.1792], ["Ge", 0.5041, 0.2541, 0.1792], ["Ge", 0.7459, 0.9959, 0.1792], ["Ge", 0.5041, 0.7541, 0.1792], ["Ge", 0.7459, 0.4959, 0.1792], ["Ge", 0.125, 0.125, 0.1359], ["Ge", 0.375, 0.375, 0.1359], ["Ge", 0.125, 0.625, 0.1359], ["Ge", 0.375, 0.875, 0.1359], ["Ge", 0.625, 0.125, 0.1359], ["Ge", 0.875, 0.375, 0.1359], ["Ge", 0.625, 0.625, 0.1359], ["Ge", 0.875, 0.875, 0.1359], ["Ge", 0.0088, 0.9962, 0.091], ["Ge", 0.2509, 0.2467, 0.0934], ["Ge", 0.0093, 0.4963, 0.0921], ["Ge", 0.2581, 0.7479, 0.0909], ["Ge", 0.5108, 0.9882, 0.088], ["Ge", 0.7515, 0.2467, 0.0922], ["Ge", 0.5057, 0.5011, 0.0939], ["Ge", 0.7593, 0.7407, 0.0928], ["Ge", 0.1468, 0.3847, 0.0502], ["Sn", 0.3677, 0.1159, 0.043], ["Ge", 0.1445, 0.8786, 0.0472], ["Sn", 0.4066, 0.6396, 0.0419], ["Ge", 0.622, 0.3708, 0.0523], ["Sn", 0.8855, 0.1274, 0.0423], ["Ge", 0.6506, 0.8588, 0.0451], ["Sn", 0.8836, 0.6143, 0.0406], ["Ge", 0.016, 0.2805, 0.0043], ["Ge", 0.2579, 0.9815, 0.9887], ["Ge", 0.0142, 0.7718, 0.0018], ["Ge", 0.2832, 0.4895, 0.0033], ["Ge", 0.4772, 0.2804, 0.0073], ["Ge", 0.7896, 0.963, 0.9992], ["Ge", 0.5753, 0.7197, 0.9904], ["Ge", 0.7563, 0.4575, 0.0005], ["O", 0.4795, 0.337, 0.8187], ["O", 0.0761, 0.6095, 0.6382], ["Al", 0.2501, 0.9193, 0.6899], ["O", 0.2043, 0.2248, 0.5139], ["Al", 0.3998, 0.8046, 0.5223], ["Al", 0.6158, 0.1552, 0.5188], ["Al", 0.9515, 0.3994, 0.9288], ["Al", 0.8414, 0.1334, 0.5499], ["O", 0.7998, 0.0361, 0.651], ["O", 0.3262, 0.0264, 0.6616], ["Zr", 0.3371, 0.3519, 0.6169], ["O", 0.1166, 0.1693, 0.7239], ["O", 0.9006, 0.7395, 0.8801], ["O", 0.5298, 0.9638, 0.6156], ["Al", 0.0222, 0.9261, 0.9332], ["Al", 0.8902, 0.7617, 0.5878], ["O", 0.5439, 0.4821, 0.5008], ["O", 0.6374, 0.593, 0.5643], ["O", 0.1296, 0.1289, 0.8709], ["O", 0.8938, 0.7722, 0.7941], ["O", 0.1392, 0.0231, 0.9528], ["Al", 0.4361, 0.8432, 0.9167], ["O", 0.7114, 0.1626, 0.9083], ["O", 0.6784, 0.2103, 0.763], ["O", 0.1719, 0.6014, 0.803], ["Al", 0.6156, 0.2632, 0.8105], ["O", 0.5243, 0.322, 0.9003], ["Al", 0.1256, 0.9962, 0.8412], ["Al", 0.2078, 0.233, 0.8417], ["O", 0.7014, 0.8503, 0.6648], ["O", 0.9586, 0.5335, 0.8374], ["Al", 0.8112, 0.825, 0.7519], ["Zr", 0.9056, 0.332, 0.8271], ["Al", 0.1391, 0.5024, 0.5992], ["O", 0.3934, 0.4163, 0.559], ["O", 0.924, 0.8882, 0.9777], ["O", 0.7021, 0.0534, 0.5513], ["Zr", 0.025, 0.0248, 0.7408], ["Zr", 0.899, 0.8752, 0.8462], ["O", 0.9934, 0.7576, 0.5469], ["O", 0.8154, 0.2141, 0.5997], ["O", 0.5461, 0.7663, 0.9415], ["Zr", 0.1611, 0.4847, 0.8508], ["Zr", 0.4374, 0.0141, 0.8443], ["O", 0.6006, 0.2744, 0.5592], ["O", 0.984, 0.4468, 0.5982], ["O", 0.2582, 0.634, 0.7125], ["Al", 0.7172, 0.5474, 0.9242], ["O", 0.272, 0.5296, 0.63], ["O", 0.0374, 0.5672, 0.4892], ["O", 0.9341, 0.0134, 0.5313], ["Al", 0.6527, 0.5842, 0.7528], ["Al", 0.6706, 0.5134, 0.8306], ["O", 0.5307, 0.6714, 0.7212], ["Al", 0.8058, 0.2455, 0.7358], ["O", 0.6694, 0.5967, 0.6592], ["O", 0.4462, 0.9747, 0.7813], ["O", 0.9479, 0.0703, 0.9207], ["Al", 0.6692, 0.0132, 0.9086], ["O", 0.0737, 0.2694, 0.9522], ["Al", 0.8481, 0.9003, 0.6663], ["O", 0.7907, 0.8404, 0.5597], ["O", 0.7058, 0.4054, 0.9492], ["O", 0.844, 0.6324, 0.6098], ["O", 0.554, 0.5451, 0.7948], ["O", 0.2553, 0.937, 0.8237], ["O", 0.0638, 0.4752, 0.9044], ["O", 0.2578, 0.2499, 0.6694], ["O", 0.8723, 0.1705, 0.8313], ["O", 0.0845, 0.3354, 0.8291], ["O", 0.6539, 0.5687, 0.8785], ["O", 0.765, 0.5783, 0.7947], ["Zr", 0.2582, 0.2801, 0.7405], ["O", 0.3139, 0.447, 0.7662], ["Zr", 0.4502, 0.1733, 0.6727], ["Al", 0.3878, 0.7106, 0.7318], ["Zr", 0.1055, 0.0891, 0.5348], ["O", 0.7835, 0.9791, 0.8728], ["O", 0.1356, 0.6574, 0.8799], ["Al", 0.7349, 0.4386, 0.6786], ["Al", 0.2116, 0.6493, 0.6595], ["O", 0.3581, 0.9161, 0.9579], ["O", 0.2103, 0.7508, 0.496], ["Al", 0.9755, 0.4476, 0.7277], ["O", 0.4647, 0.3409, 0.6556], ["Al", 0.5641, 0.6418, 0.5233], ["O", 0.4262, 0.836, 0.8597], ["Al", 0.6654, 0.9091, 0.5321], ["Al", 0.6315, 0.2762, 0.9311], ["O", 0.901, 0.2963, 0.8933], ["O", 0.1474, 0.0007, 0.5881], ["O", 0.5728, 0.1183, 0.8232], ["Al", 0.9715, 0.605, 0.8869], ["Al", 0.0979, 0.6715, 0.5198], ["Al", 0.1862, 0.5429, 0.7524], ["O", 0.6797, 0.4563, 0.7271], ["Zr", 0.5978, 0.0449, 0.7604], ["O", 0.1885, 0.9397, 0.7409], ["O", 0.974, 0.8399, 0.4702], ["O", 0.6105, 0.167, 0.6394], ["O", 0.757, 0.8643, 0.4869], ["Al", 0.6718, 0.2719, 0.6069], ["O", 0.4148, 0.2067, 0.7311], ["O", 0.7052, 0.9603, 0.9564], ["O", 0.3203, 0.7338, 0.9115], ["Al", 0.9412, 0.5435, 0.6365], ["Al", 0.8975, 0.8672, 0.5167], ["O", 0.555, 0.8004, 0.5302], ["Al", 0.9118, 0.6175, 0.7938], ["O", 0.9074, 0.3794, 0.9834], ["O", 0.128, 0.0249, 0.4789], ["O", 0.3906, 0.8586, 0.4686], ["Al", 0.8494, 0.1441, 0.885], ["O", 0.4052, 0.6487, 0.5239], ["Al", 0.0813, 0.1431, 0.9229], ["Al", 0.6469, 0.7208, 0.6876], ["Al", 0.4224, 0.4744, 0.8038], ["Al", 0.3145, 0.8992, 0.7703], ["Zr", 0.3739, 0.007, 0.6006], ["Al", 0.6407, 0.0115, 0.6498], ["O", 0.5711, 0.0404, 0.6994], ["O", 0.3524, 0.1548, 0.8624], ["O", 0.8923, 0.4811, 0.6819], ["O", 0.9109, 0.8878, 0.716], ["O", 0.8995, 0.3476, 0.7604], ["O", 0.7627, 0.2056, 0.5035], ["O", 0.1663, 0.347, 0.5955], ["Al", 0.8577, 0.1777, 0.654], ["Zr", 0.2994, 0.7174, 0.8447], ["Al", 0.0184, 0.299, 0.5956], ["O", 0.9987, 0.58, 0.7517], ["O", 0.5256, 0.9823, 0.8991], ["O", 0.8906, 0.3842, 0.4731], ["O", 0.6769, 0.6046, 0.9752], ["Al", 0.3164, 0.5233, 0.5294], ["O", 0.3398, 0.9052, 0.5538], ["O", 0.8705, 0.5389, 0.9229], ["O", 0.1262, 0.4178, 0.726], ["O", 0.2365, 0.195, 0.7914], ["O", 0.1007, 0.0045, 0.6712], ["O", 0.3475, 0.7488, 0.7833], ["O", 0.3538, 0.555, 0.8446], ["O", 0.7092, 0.4144, 0.6233], ["O", 0.7181, 0.3652, 0.8293], ["O", 0.5092, 0.2399, 0.491], ["O", 0.7186, 0.9316, 0.7704], ["O", 0.3792, 0.1796, 0.6017], ["Al", 0.0954, 0.9094, 0.6277], ["O", 0.9515, 0.8499, 0.6282], ["O", 0.2757, 0.3536, 0.8664], ["O", 0.0149, 0.9858, 0.8032], ["Al", 0.1938, 0.6793, 0.9311], ["O", 0.0088, 0.2133, 0.6427], ["O", 0.7401, 0.7069, 0.7307], ["Al", 0.7016, 0.5625, 0.6085], ["O", 0.2033, 0.5694, 0.9675], ["O", 0.8912, 0.1246, 0.7221], ["O", 0.2001, 0.8089, 0.6513], ["Al", 0.5045, 0.3531, 0.5273], ["O", 0.987, 0.21, 0.5529], ["O", 0.053, 0.909, 0.8787], ["O", 0.5759, 0.2116, 0.9754], ["O", 0.63, 0.6523, 0.4696], ["O", 0.3663, 0.8504, 0.7147], ["Al", 0.4169, 0.2937, 0.8676], ["O", 0.3789, 0.3809, 0.9825], ["O", 0.2951, 0.4404, 0.4837], ["O", 0.1835, 0.5757, 0.5529], ["O", 0.7836, 0.2848, 0.6835], ["O", 0.0878, 0.7804, 0.9514], ["Al", 0.1333, 0.16, 0.6698], ["O", 0.5675, 0.0123, 0.497]]}, "structure_after_r2scan": {"lattice_angstrom": [[11.592, 0.0, 0.0], [0.0, 11.592, 0.0], [0.0, 0.0, 32.335]], "sites_fractional": [["Ge", 0.0212, 0.9565, 0.4429], ["Ge", 0.2186, 0.3075, 0.4676], ["Ge", 0.9687, 0.4912, 0.4477], ["Ge", 0.2509, 0.7752, 0.4447], ["Ge", 0.4715, 0.9813, 0.4496], ["Ge", 0.7885, 0.2732, 0.455], ["Ge", 0.5458, 0.5161, 0.446], ["Ge", 0.7044, 0.7665, 0.4436], ["Ge", 0.1048, 0.3742, 0.4058], ["Sn", 0.3947, 0.1895, 0.4346], ["Ge", 0.1477, 0.8857, 0.391], ["Sn", 0.3667, 0.6085, 0.4092], ["Ge", 0.652, 0.3757, 0.4044], ["Sn", 0.8794, 0.1089, 0.4098], ["Ge", 0.593, 0.8824, 0.3968], ["Sn", 0.8666, 0.6487, 0.4058], ["Ge", 0.9966, 0.2442, 0.3591], ["Ge", 0.2784, 0.0293, 0.3603], ["Ge", 0.0091, 0.7568, 0.3569], ["Ge", 0.2379, 0.4876, 0.3596], ["Ge", 0.505, 0.256, 0.3639], ["Ge", 0.7418, 0.9963, 0.359], ["Ge", 0.4868, 0.7401, 0.3566], ["Ge", 0.7559, 0.5063, 0.3572], ["Ge", 0.125, 0.125, 0.3152], ["Ge", 0.375, 0.375, 0.3152], ["Ge", 0.125, 0.625, 0.3152], ["Ge", 0.375, 0.875, 0.3152], ["Ge", 0.625, 0.125, 0.3152], ["Ge", 0.875, 0.375, 0.3152], ["Ge", 0.625, 0.625, 0.3152], ["Ge", 0.875, 0.875, 0.3152], ["Ge", 0.0041, 0.9959, 0.2718], ["Ge", 0.2459, 0.2541, 0.2718], ["Ge", 0.0041, 0.4959, 0.2718], ["Ge", 0.2459, 0.7541, 0.2718], ["Ge", 0.5041, 0.9959, 0.2718], ["Ge", 0.7459, 0.2541, 0.2718], ["Ge", 0.5041, 0.4959, 0.2718], ["Ge", 0.7459, 0.7541, 0.2718], ["Ge", 0.125, 0.375, 0.2255], ["Sn", 0.375, 0.125, 0.2255], ["Ge", 0.125, 0.875, 0.2255], ["Sn", 0.375, 0.625, 0.2255], ["Ge", 0.625, 0.375, 0.2255], ["Sn", 0.875, 0.125, 0.2255], ["Ge", 0.625, 0.875, 0.2255], ["Sn", 0.875, 0.625, 0.2255], ["Ge", 0.0041, 0.2541, 0.1792], ["Ge", 0.2459, 0.9959, 0.1792], ["Ge", 0.0041, 0.7541, 0.1792], ["Ge", 0.2459, 0.4959, 0.1792], ["Ge", 0.5041, 0.2541, 0.1792], ["Ge", 0.7459, 0.9959, 0.1792], ["Ge", 0.5041, 0.7541, 0.1792], ["Ge", 0.7459, 0.4959, 0.1792], ["Ge", 0.125, 0.125, 0.1359], ["Ge", 0.375, 0.375, 0.1359], ["Ge", 0.125, 0.625, 0.1359], ["Ge", 0.375, 0.875, 0.1359], ["Ge", 0.625, 0.125, 0.1359], ["Ge", 0.875, 0.375, 0.1359], ["Ge", 0.625, 0.625, 0.1359], ["Ge", 0.875, 0.875, 0.1359], ["Ge", 0.0034, 0.0, 0.0911], ["Ge", 0.2454, 0.2495, 0.0931], ["Ge", 0.0037, 0.5003, 0.092], ["Ge", 0.2515, 0.7532, 0.091], ["Ge", 0.5036, 0.9921, 0.0882], ["Ge", 0.7455, 0.251, 0.0922], ["Ge", 0.5008, 0.5051, 0.0942], ["Ge", 0.7528, 0.7455, 0.0924], ["Ge", 0.1344, 0.3841, 0.0496], ["Sn", 0.3562, 0.1154, 0.0418], ["Ge", 0.1301, 0.8779, 0.0466], ["Sn", 0.3924, 0.6376, 0.0417], ["Ge", 0.6112, 0.3721, 0.0525], ["Sn", 0.8758, 0.1295, 0.0413], ["Ge", 0.6373, 0.8613, 0.0452], ["Sn", 0.8703, 0.6132, 0.04], ["Ge", 0.9983, 0.2876, 0.0035], ["Ge", 0.2355, 0.9841, 0.989], ["Ge", 0.9934, 0.7759, 0.0024], ["Ge", 0.2669, 0.4902, 0.003], ["Ge", 0.4629, 0.2842, 0.0081], ["Ge", 0.7694, 0.9687, 0.9995], ["Ge", 0.5554, 0.725, 0.9911], ["Ge", 0.735, 0.4645, 0.0001], ["O", 0.4519, 0.3404, 0.8181], ["O", 0.0491, 0.609, 0.6365], ["Al", 0.2122, 0.9155, 0.6909], ["O", 0.1773, 0.2243, 0.5104], ["Al", 0.3783, 0.8063, 0.5209], ["Al", 0.6027, 0.1523, 0.5188], ["Al", 0.9271, 0.4045, 0.9284], ["Al", 0.8249, 0.1313, 0.5503], ["O", 0.7728, 0.0346, 0.6508], ["O", 0.2643, 0.0418, 0.6636], ["Zr", 0.3113, 0.3548, 0.6178], ["O", 0.1009, 0.1588, 0.7221], ["O", 0.8752, 0.744, 0.8798], ["O", 0.4785, 0.9717, 0.626], ["Al", 0.9977, 0.9296, 0.9334], ["Al", 0.8671, 0.7571, 0.5855], ["O", 0.5262, 0.4798, 0.4991], ["O", 0.6096, 0.5921, 0.5637], ["O", 0.1026, 0.133, 0.8704], ["O", 0.864, 0.7726, 0.7937], ["O", 0.1161, 0.0257, 0.953], ["Al", 0.4122, 0.8465, 0.9168], ["O", 0.6875, 0.1672, 0.9077], ["O", 0.6538, 0.2114, 0.7634], ["O", 0.142, 0.6066, 0.803], ["Al", 0.5882, 0.2667, 0.8102], ["O", 0.4997, 0.3251, 0.8995], ["Al", 0.0972, 0.9998, 0.8407], ["Al", 0.1803, 0.2379, 0.8411], ["O", 0.6691, 0.8507, 0.6634], ["O", 0.9296, 0.5373, 0.8374], ["Al", 0.779, 0.8253, 0.7522], ["Zr", 0.8793, 0.3358, 0.8269], ["Al", 0.1135, 0.4999, 0.5981], ["O", 0.3738, 0.4155, 0.5581], ["O", 0.9026, 0.8918, 0.9786], ["O", 0.6851, 0.0501, 0.5511], ["Zr", 0.9968, 0.0235, 0.7392], ["Zr", 0.8716, 0.8788, 0.8455], ["O", 0.9753, 0.7575, 0.546], ["O", 0.7983, 0.2111, 0.6003], ["O", 0.5219, 0.7696, 0.9422], ["Zr", 0.1363, 0.4899, 0.8505], ["Zr", 0.4097, 0.0172, 0.8448], ["O", 0.582, 0.2704, 0.5582], ["O", 0.9608, 0.44, 0.5994], ["O", 0.2262, 0.6361, 0.7123], ["Al", 0.6922, 0.5516, 0.9238], ["O", 0.2453, 0.5276, 0.6304], ["O", 0.0249, 0.5697, 0.4881], ["O", 0.9158, 0.0116, 0.5298], ["Al", 0.6228, 0.5834, 0.7518], ["Al", 0.643, 0.5159, 0.8299], ["O", 0.4977, 0.6708, 0.7188], ["Al", 0.7777, 0.2481, 0.7345], ["O", 0.6449, 0.5981, 0.6577], ["O", 0.4169, 0.9784, 0.7817], ["O", 0.9242, 0.0755, 0.9218], ["Al", 0.6451, 0.0181, 0.909], ["O", 0.0541, 0.2737, 0.9515], ["Al", 0.818, 0.8979, 0.6655], ["O", 0.7706, 0.8358, 0.5565], ["O", 0.6819, 0.41, 0.9491], ["O", 0.8201, 0.6271, 0.6068], ["O", 0.5253, 0.5475, 0.7942], ["O", 0.2274, 0.9382, 0.8241], ["O", 0.0391, 0.4813, 0.9043], ["O", 0.2343, 0.2605, 0.6686], ["O", 0.8497, 0.1743, 0.8317], ["O", 0.0582, 0.3412, 0.8286], ["O", 0.6301, 0.5728, 0.8778], ["O", 0.7373, 0.5769, 0.7931], ["Zr", 0.2303, 0.2822, 0.7395], ["O", 0.2822, 0.4504, 0.7669], ["Zr", 0.427, 0.1738, 0.6714], ["Al", 0.3568, 0.7136, 0.7308], ["Zr", 0.0864, 0.0869, 0.534], ["O", 0.7598, 0.9841, 0.8733], ["O", 0.1106, 0.6625, 0.8797], ["Al", 0.7074, 0.439, 0.6775], ["Al", 0.183, 0.6475, 0.659], ["O", 0.3365, 0.9239, 0.9573], ["O", 0.1984, 0.7537, 0.4958], ["Al", 0.9469, 0.4482, 0.7272], ["O", 0.4465, 0.3377, 0.653], ["Al", 0.5433, 0.643, 0.5217], ["O", 0.4011, 0.8394, 0.8595], ["Al", 0.6487, 0.9077, 0.529], ["Al", 0.608, 0.2812, 0.9303], ["O", 0.8762, 0.3013, 0.8932], ["O", 0.1247, 0.9961, 0.5895], ["O", 0.5442, 0.1228, 0.8234], ["Al", 0.9456, 0.6097, 0.8866], ["Al", 0.083, 0.6744, 0.5189], ["Al", 0.1526, 0.5454, 0.7526], ["O", 0.6484, 0.4563, 0.7254], ["Zr", 0.5701, 0.0475, 0.7615], ["O", 0.1553, 0.9326, 0.7422], ["O", 0.9595, 0.8366, 0.4682], ["O", 0.5864, 0.1642, 0.6375], ["O", 0.7414, 0.8645, 0.4841], ["Al", 0.6545, 0.2684, 0.607], ["O", 0.3885, 0.2116, 0.7294], ["O", 0.6843, 0.9658, 0.9568], ["O", 0.2937, 0.7402, 0.9113], ["Al", 0.9151, 0.5406, 0.6356], ["Al", 0.881, 0.8656, 0.5144], ["O", 0.5354, 0.8015, 0.5281], ["Al", 0.8834, 0.6189, 0.7935], ["O", 0.8879, 0.3856, 0.983], ["O", 0.115, 0.0132, 0.4807], ["O", 0.3758, 0.8608, 0.467], ["Al", 0.8264, 0.1478, 0.8855], ["O", 0.3858, 0.6493, 0.523], ["Al", 0.0587, 0.146, 0.9231], ["Al", 0.6153, 0.7206, 0.6863], ["Al", 0.3929, 0.4776, 0.8035], ["Al", 0.286, 0.9017, 0.7704], ["Zr", 0.3299, 0.0075, 0.6018], ["Al", 0.6124, 0.0119, 0.6512], ["O", 0.5477, 0.0471, 0.7009], ["O", 0.325, 0.1582, 0.8627], ["O", 0.8644, 0.484, 0.6816], ["O", 0.8763, 0.8877, 0.7159], ["O", 0.8715, 0.3484, 0.7599], ["O", 0.7468, 0.2048, 0.503], ["O", 0.1447, 0.3459, 0.5928], ["Al", 0.8422, 0.1724, 0.657], ["Zr", 0.2722, 0.7234, 0.8448], ["Al", 0.9981, 0.2924, 0.5966], ["O", 0.9718, 0.5798, 0.7518], ["O", 0.502, 0.985, 0.8988], ["O", 0.8822, 0.383, 0.4727], ["O", 0.6566, 0.6095, 0.9752], ["Al", 0.2962, 0.5239, 0.529], ["O", 0.3247, 0.9141, 0.5514], ["O", 0.8451, 0.5431, 0.9225], ["O", 0.097, 0.4182, 0.7256], ["O", 0.2089, 0.1988, 0.791], ["O", 0.0586, 0.9917, 0.6726], ["O", 0.3202, 0.7521, 0.7827], ["O", 0.3257, 0.5602, 0.8442], ["O", 0.685, 0.4139, 0.622], ["O", 0.6904, 0.3678, 0.829], ["O", 0.4943, 0.2394, 0.4899], ["O", 0.6899, 0.9332, 0.7718], ["O", 0.346, 0.1761, 0.6013], ["Al", 0.0629, 0.9041, 0.6278], ["O", 0.9202, 0.8446, 0.6272], ["O", 0.2504, 0.3578, 0.8655], ["O", 0.9871, 0.9868, 0.8024], ["Al", 0.1697, 0.681, 0.9311], ["O", 0.9952, 0.2026, 0.6423], ["O", 0.7058, 0.7091, 0.7304], ["Al", 0.6768, 0.5612, 0.6072], ["O", 0.1872, 0.57, 0.9667], ["O", 0.8679, 0.1313, 0.7178], ["O", 0.173, 0.8067, 0.6501], ["Al", 0.4876, 0.355, 0.5277], ["O", 0.9679, 0.2068, 0.5526], ["O", 0.0249, 0.9141, 0.8786], ["O", 0.5561, 0.2146, 0.9744], ["O", 0.6146, 0.6513, 0.4686], ["O", 0.3359, 0.8549, 0.7138], ["Al", 0.3909, 0.2964, 0.8674], ["O", 0.3652, 0.3836, 0.9825], ["O", 0.2712, 0.4448, 0.4833], ["O", 0.1639, 0.5768, 0.5529], ["O", 0.7581, 0.2859, 0.6819], ["O", 0.064, 0.7822, 0.9516], ["Al", 0.1273, 0.1435, 0.6682], ["O", 0.5556, 0.0123, 0.495]]}, "definitions": "The barrier for holes is the channel's valence edge less the insulator's, and that for electrons is the insulator's conduction edge less the channel's. By our own rule, the glass's valence edge passes over one filled level for every 20 anions, which in oxides usually puts it 0.2 to 0.7 eV under the highest, and with nitrogen can put it further. Its conduction edge passes over up to as many empty levels that are spread over fewer than ten atoms.", "notes_on_the_results": {"caveats": ["The channel has next to no gap in this calculation, and any that the real one has would lower the barrier for electrons."]}, "run_times": ["r²SCAN and HSE06 on the channel's crystal in our DFT code (8 atoms): 55 s on 16 vCPUs (Intel Xeon).", "melt, quench and vibrations of the glass with PET-MAD, 6 runs (117 atoms): 1,742 to 2,036 s each on 4 vCPUs (AMD EPYC).", "r²SCAN relaxation of the glass in our DFT code, 6 runs (117 atoms): 76 to 155 s each on 16 vCPUs (AMD EPYC).", "levels of the glass in our DFT code, once with HSE06 and twice with dielectric-dependent PBE0, 6 runs (117 atoms): 183 to 351 s each on 16 vCPUs (AMD EPYC, Intel Xeon).", "melt and quench of the insulator on the channel with PET-MAD, 10 runs (260 atoms): 1,237 to 2,279 s each on 16 vCPUs (AMD EPYC).", "r²SCAN relaxation of the stack in our DFT code, 10 runs (260 atoms): 225 to 798 s each on 16 vCPUs (AMD EPYC, Intel Xeon)."]}